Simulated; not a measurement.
{"formula": "Sc3PtAl3Sn2", "space_group": "P-62m", "property": "electric field gradients and quadrupole couplings", "method": {"name": "r²SCAN", "program": "dft", "known_error": "These runs use's own PAW data, which differ from the ground state's."}, "notes": ["The gradients are for atoms at rest. Vzz is the tensor's principal value of largest size. A coupling is the size of eQVzz/h, for the isotope's tabulated quadrupole moment Q (Stone, IAEA, INDC(NDS)-0833, 2021).", "Spin–orbit coupling is left out, which can move the gradients at and beside Pt and Sn. In our tests it moved some heavy elements' by next to nothing, and Bi's in Bi₂Se₃ by over half.", "We haven't compared a gradient at Pt with measurement, so the known error doesn't cover it."], "caution": "Some of these results are doubtful; see the notes after them.", "structure": {"cell": {"a": 7.004, "c": 4.146}, "sites": [["Sc", "3f", 0.3975, 0, 0], ["Pt", "1a", 0, 0, 0], ["Al", "3g", 0.7724, 0, 0.5], ["Sn", "2d", "1/3", "2/3", 0.5]], "relaxed_in": "r²SCAN", "starting_structure": "a calculated one from the Alexandria database"}, "values": {"sites": {"Sc": {"Vzz_1e21_V_per_m2": -0.65, "asymmetry": 0.49, "isotope": "45Sc", "quadrupole_coupling_size_MHz": 3.47, "highest_NQR_line_MHz": 0.725}, "Pt": {"Vzz_1e21_V_per_m2": -4.06, "asymmetry": 0.0, "Vzz_axis": "along c"}, "Al": {"Vzz_1e21_V_per_m2": -1.85, "asymmetry": 0.1, "isotope": "27Al", "quadrupole_coupling_size_MHz": 6.57, "highest_NQR_line_MHz": 1.97}, "Sn": {"Vzz_1e21_V_per_m2": -11.8, "asymmetry": 0.0}}}, "ground_state": {"method": "r²SCAN", "program": "dft", "energy_above_hull_meV_per_atom": 27, "magnetic_order": "none"}, "notes_on_the_results": {"notes": ["By Löwdin's projections in the DFT code, Pt's d orbitals hold 8.97 electrons, and dxy + dx²−y² − (dxz + dyz)/2 − dz² is +0.08, with z along the axis of Vzz. These counts move charge from anions to cations, so they compare only between sites with like neighbours, and to about 0.03 electron. A positive imbalance makes Vzz more positive, but uneven p orbitals, which aren't counted, often outweigh it.", "The gradient at Pt is what is left of large parts that cancel.", "At Sc, Al and Sn, a coarser mesh of k-points may change the gradient by up to a quarter, or by 0.04 × 10²¹ V/m² where it is small."]}, "run_times": {"this_property": ["r²SCAN single point with electric field gradients (9 atoms, 2,880 k-points): 48 s on 4 vCPUs (Intel Xeon).", "r²SCAN single point with electric field gradients on a coarser k-mesh as a check (9 atoms, 1,215 k-points): 35 s on 4 vCPUs (Intel Xeon).", "r²SCAN single point (9 atoms, 588 k-points): 26 s on 4 vCPUs (AMD EPYC).", "Together these used 7.3 vCPU-minutes."]}}